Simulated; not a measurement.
{"formula": "Y2Sc5Ni2", "space_group": "Cmce", "property": "magnetic ground state among collinear orders", "method": {"name": "r²SCAN", "program": "dft", "known_error": "On metals with no moment on V to Ni or in an f shell in our tests, it told rightly whether a magnet has a net moment or is an antiferromagnet in 4 of 7, gave moments to 7 of 18 that have no magnetic order, and made weak magnets' moments several times too large. Its competing phases and elements may have used any of our builds. Put on one zero, their energies agreed within 0.13 meV per atom in nine of ten, but about one magnetic run in fifty ended in another state."}, "notes": ["The moments are spins alone, and a site's is that within a sphere whose radius is about 0.4 of its atom's shortest bond.", "A label such as Sc2 counts that element's sites, in the structure's order.", "The polarisation is averaged over about 0.1 eV."], "caution": "Some of these results are doubtful; see the notes after them.", "structure": {"cell": {"a": 19.467, "b": 6.526, "c": 6.505}, "sites": [["Y", "8d", 0.228, 0, 0], ["Sc", "4a", 0, 0, 0], ["Sc", "16g", 0.1049, 0.1743, 0.3274], ["Ni", "8f", 0, 0.125, 0.6249]], "relaxed_in": "r²SCAN", "starting_structure": "a calculated one from the Alexandria database"}, "values": {"magnetic_order": "ferromagnetic", "kind_of_order_is_decided_in_this_method": false, "net_moment_μB_per_formula_unit": 2.13, "magnetisation_T": 0.12, "site_moments_μB": {"Y": 0.23, "Sc2": 0.14}, "spin_polarisation_at_fermi_level_percent": 6, "list_of_orders": [{"order": "parallel spins", "energy_meV_per_magnetic_atom": 0}, {"order": "spins opposed in half of the Y–Y pairs at 3.37 Å, all at 4.61 Å and none at 8.88 Å", "energy_meV_per_magnetic_atom": 2.2}, {"order": "parallel spins on Y with the smaller Y opposed (0.2 μB on only half of the Y)", "energy_meV_per_magnetic_atom": 2.7}, {"order": "spins opposed in 1/4 of the Y–Y pairs at 3.37 Å, half at 4.61 Å and none at 8.88 Å", "energy_meV_per_magnetic_atom": 4.4}]}, "ground_state": {"method": "r²SCAN", "program": "dft", "energy_above_hull_meV_per_atom": 75}, "notes_on_the_results": {"notes": ["By their coarse meshes of k-points, the list's energies can be several meV off.", "The magnetic order is undecided, since the lowest states are too close to rank with confidence. One of them has a net moment of 1.2 μB per formula unit, and the values are for another. DFT often gives a metal weak moments that the real one lacks, so this one's may not be real.", "This is the lowest state found from 16 collinear starts. The list's distances and energies, per magnetic atom, are from rougher runs with fewer k-points, on the structure relaxed from parallel spins. The list leaves out further states, from +4.7 up. The atoms that count as magnetic here are all of the Y and 4/5 of the Sc."]}}